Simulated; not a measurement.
{"formula": "Ba2Ag(BO3)2", "space_group": "C2/m", "property": "lattice thermal conductivity", "of": {"temperature_K": 300}, "method": {"name": "the phonons' Boltzmann equation with three-phonon, four-phonon and isotope scattering but none by spins, and wave-like tunnelling between branches, on forces from r²SCAN", "program": "The DFT code, phono3py 4.13 and FourPhonon 1.3, with our own scripts for the force constants", "known_error": "In our test of r²SCAN near 300 K on 44 crystals that are bonded in three dimensions, it lay typically 13% above single crystals' measured values and 50% above polycrystals', and one in ten was off by a factor of 2. None of those was a metal or a magnet, or held hydrogen."}, "notes": ["The crystal is taken as perfectly ordered, and any mixing of its elements on one kind of site, as in a solid solution, would usually lower the conductivity, and greatly if their masses differ widely.", "The conductivity is a mean over directions, for the perfect lattice as it is at 0 K, whether or not that survives to this temperature.", "The strongest bonds set the cubic forces' share, which says little of a loosely held atom.", "The carriers' medians are weighted by the heat that each mode carries, and that of the free path needn't be the product of the other two. These medians follow whichever modes still carry the heat, so more scattering can raise them.", "The carriers' speed along a direction is only its part that way, and the figures that name no direction are of the mean.", "Branches are counted from the lowest at each wavevector.", "The phonons' mesh has 810 wavevectors, and a listed mode's share of the heat is that of all its equivalent wavevectors together. The modes nearest Γ also stand for the longer waves that the mesh misses, so their shares, and those of the lowest frequencies, depend on the mesh.", "Tunnelling between branches is in the conductivity, and is left out of the shares of the heat and of the medians.", "An element's sites are numbered in the order in which the structure lists them.", "The heat capacity and the diffusivity too are the vibrations' alone.", "Wavevectors q are in the reciprocal axes of the conventional cell.", "The remaining notes are on the crystal's structure and ground state.", "r²SCAN can choose the wrong magnetic order, or give one to a crystal that really has none."], "caution": "Some of these results are doubtful; see the notes after them.", "values": {"conductivity_W_per_m_K": 3.0, "conductivity_by_axis_W_per_m_K": {"a": 1.8, "b": 3.9, "c": 3.0}, "principal_conductivities_W_per_m_K": [1.8, 3.2, 3.9], "isotopically_pure_conductivity_W_per_m_K": 3.0, "conductivity_in_100_nm_grains_W_per_m_K": 2.3, "conductivity_by_axis_within_one_100_nm_grain_W_per_m_K": {"a": 1.4, "b": 3.3, "c": 2.1}, "frequency_below_which_heat_is_carried_in_100_nm_grains_cm-1": {"50%": 60, "90%": 266}, "percent_of_heat_by_the_lowest_three_branches_in_100_nm_grains": 64, "lattice_thermal_diffusivity_mm2_per_s": 1.5, "isochoric_heat_capacity_MJ_per_m3_K": 2.06, "heat_carriers": {"median_free_path_nm": 18, "median_speed_km_per_s": 2.2, "median_lifetime_ps": 7.7, "percent_of_heat_capacity_that_carries_half_the_heat": 1.5}, "heat_carriers_along_the_best_direction": {"median_speed_km_per_s": 1.9, "median_lifetime_ps": 5.2, "percent_of_heat_capacity_that_carries_half_the_heat": 1.6}, "heat_carriers_along_the_worst_direction": {"median_speed_km_per_s": 1.4, "median_lifetime_ps": 7.8, "percent_of_heat_capacity_that_carries_half_the_heat": 0.73}, "frequency_below_which_heat_is_carried_cm-1": {"50%": 50, "90%": 220}, "percent_of_heat_by_frequency_cm-1": {"0 to 50": 48, "50 to 100": 30, "100 to 150": 8, "150 to 200": 3, "200 to 250": 2, "250 to 300": 3, "300 to 350": 3, "over 350": 2}, "percent_of_heat_by_branch": {"1": 20, "2": 28, "3": 25, "4": 4, "5": 2, "6": 3, "7 to 33": 19}, "modes_that_carry_the_most_heat": [{"branch": 3, "at": "q = (0, 0, 1/9)", "equivalent_wavevectors": 2, "frequency_cm-1": 31, "speed_km_per_s": 4.7, "lifetime_ps": 32, "percent_of_heat": 2.8}, {"branch": 1, "at": "q = (0, 0, 1/9)", "equivalent_wavevectors": 2, "frequency_cm-1": 12, "speed_km_per_s": 1.9, "lifetime_ps": 190, "percent_of_heat": 2.7}, {"branch": 3, "at": "q = (0, 1/9, 1/9)", "equivalent_wavevectors": 4, "frequency_cm-1": 50, "speed_km_per_s": 5.0, "lifetime_ps": 12, "percent_of_heat": 2.2}, {"branch": 3, "at": "q = (1/5, 0, 0)", "equivalent_wavevectors": 2, "frequency_cm-1": 29, "speed_km_per_s": 4.0, "lifetime_ps": 32, "percent_of_heat": 2.1}, {"branch": 2, "at": "q = (1/5, 1/9, 0)", "equivalent_wavevectors": 4, "frequency_cm-1": 26, "speed_km_per_s": 2.5, "lifetime_ps": 42, "percent_of_heat": 2.0}, {"branch": 3, "at": "q = (1/5, 1/9, −1/9)", "equivalent_wavevectors": 4, "frequency_cm-1": 48, "speed_km_per_s": 5.0, "lifetime_ps": 10, "percent_of_heat": 2.0}, {"branch": 3, "at": "q = (0, 1/9, 0)", "equivalent_wavevectors": 2, "frequency_cm-1": 43, "speed_km_per_s": 5.5, "lifetime_ps": 12, "percent_of_heat": 1.7}, {"branch": 2, "at": "q = (0, 1/9, 1/9)", "equivalent_wavevectors": 4, "frequency_cm-1": 27, "speed_km_per_s": 2.7, "lifetime_ps": 31, "percent_of_heat": 1.7}], "heat_capacity_weighted_anharmonic_linewidth_percent_of_frequency": 2.7, "cubic_forces_at_classical_thermal_displacements_percent_of_harmonic": 16, "four_phonon_percent_of_heat_carrying_phonons_scattering": 11, "tunnelling_percent_of_conductivity": 6}, "structure": {"cell": {"a": 10.589, "b": 5.175, "c": 6.362, "beta": 115.41}, "sites": [["Ag", "2a", 0, 0, 0], ["Ba", "4i", 0.1963, 0, 0.7003], ["B", "4i", 0.4809, 0, 0.2366], ["O", "4i", 0.3404, 0, 0.1605], ["O", "8j", 0.0594, 0.2729, 0.2813]], "relaxed_in": "r²SCAN", "starting_structure": "a calculated one from the Alexandria database"}, "ground_state": {"method": "r²SCAN", "program": "dft", "energy_above_hull_meV_per_atom": 0, "magnetic_order": "antiferromagnetic"}, "notes_on_the_results": {"notes": ["The force constants were fitted to the forces in 64 randomly displaced supercells, without the long-range forces of Born charges, which couldn't be calculated.", "The direction of the lowest principal value lies 1° from a.", "The forces are those of the antiferromagnetic state that was calculated, at 0 K. Its spins then have less symmetry than the crystal, so the fit averages the force constants over their domains, and misses the harmonic forces by 1.3%. Heat that the spins carry is left out, and so is their scattering of phonons. That scattering would lower the lattice's part, above all where the spins are disordered. In our test at 300 K, MnF₂, MnO and MnTe, and NiO and Fe₂O₃ with a U, came out at 0.7 to 1.4 times their measured conductivities, but Cr₂O₃ at 3.4 times.", "The conductivity would be 12% higher without four-phonon scattering, and 2% lower in the relaxation-time approximation.", "Our own correction for the longest sound waves, which phono3py's mesh samples poorly, gives 11% of the conductivity.", "The grains' walls are taken to scatter every phonon. The conductivity in grains includes 0.19 W/(m K) of tunnelling, which was calculated again with the walls' scattering added to the modes' widths. The values by axis within one grain include tunnelling.", "Tunnelling isn't calculated again for the mean values without four-phonon scattering and with one isotope of each element, but is held at 0.19 W/(m K).", "By the fitted force constants, the lowest optical mode at Γ is 83 cm⁻¹, moving the atoms mostly along a, with 71% of its kinetic energy on Ba and 24% on O (14% on O2); and the lowest mode of the waves that double the cell, at q = (0, 0, 1/2), is 52 cm⁻¹, moving the atoms mostly along a, with 45% of its kinetic energy on Ba, 34% on Ag and 17% on O (10% on O2). A mode can be low because its atoms are heavy, so these shares needn't show which atom is held most loosely.", "A separate calculation of its harmonic spectrum, by frozen waves, found no imaginary mode at its own wavevectors.", "The remaining notes are on the crystal's structure and ground state.", "Without a U, the gap in r²SCAN of a compound with moments on an open d shell can be several times too narrow."]}, "run_times": {"this_property": ["Drawing of randomly displaced supercells: 2 s on 4 vCPUs (AMD EPYC).", "r²SCAN single point, 68 runs (spin-polarised): from 18 s (66 atoms, 2×2×2 k-mesh) to 1.8 min (110 atoms, 12 k-points) on 16 vCPUs (AMD EPYC), summing to 41 min.", "PBEsol+U single point, 4 runs (22 atoms, spin-polarised): from 10 s (18 k-points, light settings) to 21 s (36 k-points) on 4 vCPUs (AMD EPYC), summing to 61 s.", "PBEsol+U single point, 2 runs (22 atoms, spin-polarised): 23 s (140 k-points) and 28 s (144 k-points) on 16 vCPUs (AMD EPYC).", "PBEsol+U search for the lowest filling of the orbitals, 2 runs (22 atoms, 8 k-points, spin-polarised, light settings): 7 to 10 s each on 4 vCPUs (AMD EPYC).", "PBEsol+U relaxation (22 atoms, 64 k-points, spin-polarised, 7 steps): 28 s on 16 vCPUs (AMD EPYC).", "PBEsol+U single point with band energies, 3 runs (22 atoms, 140 k-points, spin-polarised): from 17 s (bands at 15 k-points) to 38 s (bands at 227 k-points) on 16 vCPUs (AMD EPYC), summing to 81 s.", "PBEsol+U DFPT permittivity and Born charges with their ground state, 2 runs (22 atoms, spin-polarised): 10 min (140 k-points, 1,120-point k-mesh for the field's response in a reduced basis) and 55 min (540 k-points) on 32 vCPUs.", "phono3py and FourPhonon, phonon Boltzmann transport with three-phonon scattering and randomly sampled four-phonon processes, after a fit of force constants to given forces (11 atoms, 810 three-phonon q-points): 4.9 min on 16 vCPUs (AMD EPYC).", "Together these used 48 vCPU-hours."]}}